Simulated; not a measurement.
{"formula": "Ba2Zn2SbAsF2", "space_group": "P4mm", "property": "lattice thermal conductivity", "of": {"temperature_K": 600}, "method": {"name": "the phonons' Boltzmann equation with three-phonon, four-phonon and isotope scattering, and wave-like tunnelling between branches, on forces from r²SCAN", "program": "The DFT code, phono3py 4.13 and FourPhonon 1.3, with our own scripts for the force constants", "known_error": "In our tests near 300 K, some in PBEsol, crystals that were too anharmonic for this method or had imaginary modes came out at 0.3 to 4 times the measured value."}, "notes": ["Sb and As are ordered here on sites with like surroundings, over which a real sample may mix them at random. The conductivity is the ordered model's. Scattering by disorder is left out, so the disordered alloy's may be several times lower, above all where it mixes unlike masses.", "An element's sites are numbered in the order in which the structure lists them.", "Wavevectors q are in the reciprocal axes of the conventional cell.", "The values leave out spin–orbit coupling.", "The remaining notes are on the crystal's structure and ground state.", "With spin–orbit coupling a gap in r²SCAN is usually too narrow, so it needn't be nearer the real one than the gap without."], "caution": "Some of these results are doubtful; see the notes after them.", "values": {"conductivity_W_per_m_K": null}, "structure": {"cell": {"a": 4.335, "c": 9.716}, "sites": [["Ba", "1a", 0, 0, 0], ["Ba", "1b", 0.5, 0.5, 0.3121], ["Zn", "2c", 0.5, 0, 0.6757], ["Sb", "1a", 0, 0, 0.507], ["As", "1b", 0.5, 0.5, 0.8268], ["F", "2c", 0.5, 0, 0.1579]], "relaxed_in": "r²SCAN", "starting_structure": "a calculated one from the Open Quantum Materials Database"}, "ground_state": {"method": "r²SCAN", "program": "dft", "energy_above_hull_meV_per_atom": 10, "magnetic_order": "none"}, "notes_on_the_results": {"notes": ["The conductivity isn't settled, since in displacements as large as thermal motion's at 600 K the cubic forces are 34.1% of the harmonic ones, and we trust force constants of the lattice at rest only up to 30%. Its phonons' widths are on average 7.2% of their frequencies. The fitted force constants give no imaginary phonon.", "The solution itself came to 1.46 W/(m K), as a mean over directions. That and the figures below may be far off, and count as no values. In our tests, crystals that were too anharmonic mostly came out at 0.4 to 0.9 times their measured conductivities, but CuI at 4 times. The force constants were fitted to the forces in 140 randomly displaced supercells, without the long-range forces of Born charges, for which the crystal's gap in r²SCAN is too narrow.", "By direction, the solution came to 1.65 W/(m K) in the plane of a and b, and 1.08 along c.", "The heat capacity is 1.79 MJ/(m³ K). In displacements as large as classical thermal motion's, the cubic forces are 34% of the harmonic ones. The strongest bonds set that figure, which says little of a loosely held atom. Over all the modes, most of which carry little heat, the phonons' widths are on average 7.2% of their frequencies. Four-phonon collisions make 17% of the scattering of those that carry the heat.", "Half of the heat is carried by phonons below 46 cm⁻¹, and nine tenths below 90, in a spectrum that reaches 286. Half is carried by free paths of over 9.2 nm, in modes that hold 1.7% of the heat capacity. Half is carried by phonons that are faster than 1.9 km/s, and half by those that live longer than 4.4 ps. These medians follow whichever modes still carry the heat, so more scattering can raise them.", "By frequency, in steps of 20 cm⁻¹ from zero, the shares of the heat are 15, 29, 27, 16, 5, 1, 1, 0, 0 and 1%, with 5% above 200. By branch, counted from the lowest at each wavevector, the first 6 carry 24, 19, 27, 6, 5 and 3%, and the other 18 together 16%.", "These are the 8 modes with the largest shares of the heat on this mesh of 1,183 wavevectors, each with its number of equivalent wavevectors, its frequency, speed and lifetime, and their joint share: branch 3 at q = (1/13, 0, 0), ×4, 24 cm⁻¹, 4.1 km/s, 23 ps, 4.6%; branch 3 at q = (0, 0, 1/7), ×2, 16 cm⁻¹, 3.3 km/s, 90 ps, 4.4%; branch 1 at q = (1/13, 0, 1/7), ×8, 14 cm⁻¹, 1.8 km/s, 41 ps, 2.6%; branch 3 at q = (1/13, 0, 1/7), ×8, 31 cm⁻¹, 4.0 km/s, 8.4 ps, 2.5%; branch 3 at q = (1/13, 1/13, 0), ×4, 31 cm⁻¹, 3.6 km/s, 15 ps, 2.0%; branch 1 at q = (1/13, 0, 0), ×4, 11 cm⁻¹, 1.9 km/s, 44 ps, 1.8%; branch 2 at q = (1/13, 0, 1/7), ×8, 16 cm⁻¹, 2.0 km/s, 21 ps, 1.6%; branch 1 at q = (1/13, 1/13, 1/7), ×8, 18 cm⁻¹, 2.0 km/s, 18 ps, 1.3%. The modes nearest Γ also stand for the longer waves that the mesh misses, so their shares, and those of the lowest frequencies, depend on the mesh. The four-phonon rates are sampled at random, so the lifetime and share of a mode that is scattered mostly that way can be far off.", "It would be 20% higher without four-phonon scattering, the same with one isotope of each element, and 1% lower by relaxation times, which treat every collision as resisting the flow. Tunnelling between modes gives 12% of it, or 0.18 W/(m K), which is left out of the shares of the heat above. Our own correction for the longest sound waves, which phono3py's mesh samples poorly, gives 9% of the conductivity. In grains of 100 nm, whose walls scatter every phonon, it is 1.22 W/(m K), or 84% as much. That includes 0.18 W/(m K) of tunnelling, which was calculated again with the walls' scattering added to the modes' widths. Of the heat in those grains, tunnelling aside, half is carried below 51 cm⁻¹ and nine tenths below 102, and the lowest three branches carry 64%. With tunnelling, the conductivity within such a grain is 1.42 W/(m K) along a, 1.42 along b and 0.81 along c. Tunnelling isn't calculated again for the mean values without four-phonon scattering and with one isotope of each element, but is held at 0.18 W/(m K).", "By the fitted force constants, the lowest optical mode at Γ is 45 cm⁻¹, moving the atoms mostly perpendicular to c, with 33% of its kinetic energy on As, 30% on Sb and 28% on Zn; and the lowest mode of the waves that double the cell, at Z, is 31 cm⁻¹, moving the atoms mostly perpendicular to c, with 54% of its kinetic energy on Ba (31% on Ba2 and 23% on Ba1) and 22% on Sb. Under 40 cm⁻¹ the fit can be off by tens of cm⁻¹, and can hide a weak instability. A mode can be low because its atoms are heavy, so these shares needn't show which atom is held most loosely.", "At 600 K its phonons are strongly damped. Heat then also shifts their frequencies, which is left out, and can change the value by a third or more.", "A separate calculation of its harmonic spectrum, by frozen waves, found no imaginary mode at its own wavevectors.", "The remaining notes are on the crystal's structure and ground state.", "In r²SCAN, a gap as narrow as this crystal's is often half the real one, or less."]}, "run_times": {"this_property": ["Drawing of randomly displaced supercells: 1 s on 4 vCPUs (AMD EPYC).", "r²SCAN single point, 144 runs: from 8 s (24 atoms, 36 k-points) to 49 s (40 atoms, 4×4×4 k-mesh) on 16 vCPUs, summing to 49 min.", "phono3py and FourPhonon, phonon Boltzmann transport with three-phonon scattering and randomly sampled four-phonon processes, after a fit of force constants to given forces (8 atoms, 1,183 three-phonon q-points): 4.5 min on 16 vCPUs (AMD EPYC).", "Together these used 14 vCPU-hours."]}}